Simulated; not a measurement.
{"formula": "CaMn6AlGe5", "space_group": "Cm", "property": "orbital make-up of the electronic states", "method": {"name": "r²SCAN, with Löwdin's projections of the states", "program": "our DFT code", "known_error": "In our tests on 61 crystals, our DFT code and VASP agreed within 0.05 eV on a centre and 1 point on a share nine times in ten, but another choice of orbitals often changes a share by 10 to 60% of itself, and typically moves a centre by 0.1 eV, or by 0.3 for an early metal's d and 0.7 for a metal's p."}, "notes": ["Our DFT code projects the states on free atoms' orbitals, made orthogonal by Löwdin's method, and our own script averages over energy, so counts and shares are approximate.", "A shell's centre is the mean energy of the middle 80% of its filled states, over all its element's atoms, and its marks are the means around their 10% and 90% points. Its count includes its share of the bonds, so a formally empty shell has one too.", "Energies are from the Fermi level, and states are counted down to −12 eV, or −17 for Al 3p, Ge 4s and Ge 4p. A shell may have gaps between its marks, so its centre is a mean and needn't be a level. Weight in a distant band can pull a mark far out, and the centre too.", "Densities of states are of both spins, and are converged to about 5%, except beside narrow peaks and in dips. Those at the Fermi level are averaged over about 0.1 eV, so beside a steep edge they take in its tail.", "The rest of the states lies in shells that aren't named, such as most elements' outer s, or in no orbital, as between the atoms. Most metals' empty p shells aren't projected on, so their neighbours' counts and shares take in part of that weight.", "The empty d shell of Ca is projected on for the shares, and not for the counts.", "The d shell of Ca is wide enough to take in part of the neighbours' states, so its weight at the Fermi level can be too high.", "The remaining notes are on the crystal's structure and ground state.", "A non-collinear magnetic order, of which none was calculated, may be lower.", "r²SCAN can give a metal moments that are too large, or that the real one lacks, and can choose the wrong order.", "r²SCAN's large moments on Mn made several metals' volumes over 5% too large in our tests."], "structure": {"cell": {"a": 9.272, "b": 5.422, "c": 8.194, "beta": 90}, "sites": [["Ca", "2a", 0, 0, 0], ["Mn", "2a", 0.499, 0, 0.7315], ["Mn", "2a", 0.4997, 0, 0.2443], ["Mn", "4b", 0.2508, 0.249, 0.7413], ["Mn", "4b", 0.2521, 0.2501, 0.2371], ["Al", "2a", 0.0055, 0, 0.3537], ["Ge", "2a", 0.0058, 0, 0.6564], ["Ge", "2a", 0.3225, 0, 0.4846], ["Ge", "2a", 0.335, 0, 0.9918], ["Ge", "2a", 0.662, 0, 0.9933], ["Ge", "2a", 0.6735, 0, 0.4823]], "relaxed_in": "r²SCAN", "starting_structure": "a calculated one, made by putting other elements into a structure from the Materials Project or the Crystallography Open Database and relaxing it with the learned potential PET-OMat"}, "values": {"filled_shells": {"Mn 3d": {"electrons_per_atom": 5.7, "centre_eV": -2.69, "lower_mark_eV": -4.5, "upper_mark_eV": -0.8}, "Al 3p": {"electrons_per_atom": 2.3, "centre_eV": -3.03, "lower_mark_eV": -8.9, "upper_mark_eV": -0.6}, "Ge 4s": {"electrons_per_atom": 1.5, "centre_eV": -8.9, "lower_mark_eV": -11.0, "upper_mark_eV": -3.9}, "Ge 4p": {"electrons_per_atom": 3.2, "centre_eV": -3.33, "lower_mark_eV": -6.6, "upper_mark_eV": -0.8}}, "states_at_the_fermi_level_per_eV_per_atom": 0.4, "mean_states_per_eV_per_atom_in_ranges_from_the_fermi_level": {"−1.5 to 0 eV": 0.61, "−0.3 to 0 eV": 0.57, "0 to 0.3 eV": 0.32, "0 to 1.5 eV": 0.6}, "shares_at_the_fermi_level_percent": {"Mn 3d": 61, "Ge 4p": 21, "Al 3p": 5, "Ca 3d": 4, "Ge 4s": 2, "the rest": 7}, "states_at_the_fermi_level_per_eV_per_atom_of_its_element": {"Ca 3d": 0.22, "Mn 3d": 0.52, "Al 3p": 0.24, "Ge 4s": 0.02, "Ge 4p": 0.22}}, "ground_state": {"method": "r²SCAN", "program": "our DFT code", "energy_above_hull_meV_per_atom": 96, "magnetic_order": "antiferromagnetic"}, "notes_on_the_results": {"notes": ["Within 1.5 eV of the Fermi level the density of states, per eV and atom and averaged over about 0.1 eV, is highest (0.85) at +1.30 eV. Within 1.5 eV of the Fermi level it is lowest (0.30) at +0.20 eV.", "The remaining notes are on the crystal's structure and ground state.", "The crystal's relaxation began in space group P6mm with 13 atoms in the primitive cell, and didn't keep that symmetry."]}, "run_times": {"this_property": ["Our DFT code, r²SCAN single point with density of states, 2 runs (26 atoms, 140 k-points, 672-point k-mesh for the density of states, spin-polarised): 4.5 to 7.6 min each on 16 vCPUs.", "Of these, the runs added for the analysis of the shells (methods run: r²SCAN) used 73 vCPU-minutes.", "Of these, the runs added for the analysis of the Fermi level (methods run: r²SCAN) used 2.0 vCPU-hours.", "A calculation may also rest on runs that weren't added for it."]}}